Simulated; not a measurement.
{"formula": "K3Zn2NiF9", "space_group": "P-3m1", "property": "refractive index and optical absorption", "method": {"name": "r²SCAN+U by independent particles, moved to HSE06's gap, without excitons, local fields, phonons or spin–orbit coupling", "program": "dft", "known_error": "We have no test on magnets, and in our tests on 54 other crystals with direct gaps over 1.2 eV, it missed the refractive index measured below the gap by 3% on average."}, "notes": ["In a magnet one shift for all transitions is crude, and those within an ion's own shell, which colour many such crystals, are missing.", "The onsets share the error of HSE06's gap. In our tests on 44 magnetic insulators of 3d metals, HSE06 missed the measured gap, mostly an edge of absorption, by 0.7 eV on average, and was usually too wide.", "The remaining notes are on the crystal's structure and ground state.", "In our tests on five chlorides and bromides, the gap in r²SCAN with a U was up to 1.5 eV too narrow. We have tested no fluoride, whose gap may be several eV too narrow.", "r²SCAN+U can choose the wrong magnetic order, or give one to a crystal that really has none."], "structure": {"cell": {"a": 5.705, "c": 6.988}, "sites": [["K", "1a", 0, 0, 0], ["K", "2d", "1/3", "2/3", 0.3343], ["Zn", "2d", "1/3", "2/3", 0.8325], ["Ni", "1b", 0, 0, 0.5], ["F", "3e", 0.5, 0, 0], ["F", "6i", 0.166, 0.834, 0.6656]], "relaxed_in": "r²SCAN+U (U = 2.4 eV on Ni)", "starting_structure": "a calculated one from the Alexandria database"}, "values": {"refractive_index_at_long_wavelengths": 1.49, "electronic_permittivity": 2.21, "refractive_index_at_589_nm": 1.5, "birefringence_at_long_wavelengths": 0.001, "birefringence_at_589_nm": 0.001, "abbe_number": 87, "onset_of_direct_absorption_at_1_per_μm_eV": 6.61, "onset_above_band_gap_eV": 0.34, "onset_of_direct_absorption_at_10_per_μm_eV": 7.27, "direct_absorption_at_589_nm_per_μm": 0, "efficiency_of_an_ideal_solar_cell_0.5_μm_thick_by_direct_absorption_percent": 0.0}, "ground_state": {"method": "r²SCAN+U", "program": "dft", "energy_above_hull_meV_per_atom": 2, "magnetic_order": "antiferromagnetic"}, "notes_on_the_results": {"notes": ["Every transition is moved up by 1.50 eV, which makes the least direct gap 6.35 eV, as in HSE06. The band gap in HSE06 is 6.27 eV, and without phonons nothing is absorbed between the two.", "The transition across r²SCAN+U's least direct gap is forbidden or nearly so: its Kane energy 2|p|²/m is under 0.01 eV. The first transition at that point whose mean Kane energy is 1 eV or more lies 2.67 eV higher.", "Some polarisation reaches 1 per μm at 6.59 eV, and at 6.67 eV all of them do, a spread of 0.09 eV. By axis, it is first reached at 6.60 eV across c and 6.66 eV along c.", "Up to 13 eV, the mean ε₂, smoothed by 0.1 eV, has a peak of 1.3 at 10.8 eV."]}, "run_times": {"this_property": ["HSE06 single point with band energies (30 atoms, 16 k-points, bands at 6 k-points, spin-polarised): 80 s on 16 vCPUs (AMD EPYC).", "r²SCAN+U single point with independent-particle optics (30 atoms, 144 k-points, 229 bands, k·p interpolation between the k-points, spin-polarised): 97 s on 16 vCPUs (AMD EPYC).", "r²SCAN+U single point with independent-particle optics (30 atoms, 144 k-points, 1 k-point for the optics, 65 empty bands, spin-polarised): 2.4 min on 16 vCPUs (Intel Xeon).", "Together these used 85 vCPU-minutes."]}}